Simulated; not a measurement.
{"formula": "Ba3Al3As5", "space_group": "R-3c", "property": "point defect", "of": {"defect": "Mg on Al's site", "site": ["Al", "18e", 0.271, 0, 0.25]}, "method": {"name": "HSE06 supercell at one k-point, with the atoms held where r²SCAN+rVV10 left them after a search in PBEsol, and corrected for its size", "program": "VASP 6.6.1, with our DFT code for the band gap and the permittivities, and pydefect 0.10.1 for the correction"}, "notes": ["Only the nearest neighbours are listed, so longer bonds may be left out.", "The remaining notes are on the crystal's structure and ground state.", "The gap in r²SCAN+rVV10 is typically 20 to 30% too narrow, by our tests."], "caution": "Some of these results are doubtful; see the notes after them.", "structure": {"cell": {"a": 14.969, "c": 29.713}, "sites": [["Ba", "6a", 0, 0, 0.25], ["Ba", "12c", 0, 0, 0.1017], ["Ba", "36f", 0.0243, 0.472, 0.3272], ["Al", "18e", 0.271, 0, 0.25], ["Al", "36f", 0.0315, 0.4767, 0.0489], ["As", "18e", 0.6306, 0, 0.25], ["As", "36f", 0.0393, 0.2237, 0.9313], ["As", "36f", 0.0633, 0.1988, 0.3117]], "relaxed_in": "r²SCAN+rVV10", "starting_structure": "a measured one from the Crystallography Open Database"}, "values": {"host_band_gap_eV": 1.95, "stable_charges": [0, -1], "transition_levels": [{"charges": "0/-1", "above_valence_band_eV": null, "below_conduction_band_eV": null}]}, "ground_state": {"method": "r²SCAN+rVV10", "program": "our DFT code", "energy_above_hull_meV_per_atom": 0, "magnetic_order": "none"}, "notes_on_the_results": {"notes": ["Charges from +1 to −1 were calculated, in a supercell of 66 atoms whose images lie 13.1 Å apart. There, at one mean-value k-point, away from Γ, VASP relaxed ten defect structures with PBEsol, and then, with r²SCAN+rVV10, the best at each charge that the defect held. A relaxation stops, often at its first step in the second functional, once it is predicted to gain under 4 meV more in the first or 8 meV in the second, and that gain is counted. One that runs out of steps may have up to 50 meV left. The size correction (after Kumagai and Oba) uses a static permittivity of 16.1. Of two sites it is on the one that is lowest at a charge of −1, by 0.16 eV in PBEsol. Its other charges were started only there, and on another site its levels may differ.", "VASP then ran HSE06 on three of the defect's structures and on the perfect cell, with the atoms held. Those are the states that were stable in r²SCAN or might become so, and the hybrid hasn't tested any other charge. The valence-band top is the perfect cell's highest level, moved by r²SCAN's step from its k-point to the true top, and the gap of 1.9 eV is HSE06's by our DFT code.", "A carrier is widely spread in the hybrid. In so small a cell its exchange with itself and the size correction then make its level too deep, so that isn't settled. In our tests such acceptors came out 0.15 to 0.35 eV deeper than measured.", "As the Fermi level rises through the gap, the defect's charge goes from 0 to −1. (0/−1) isn't settled, and came out 0.22 eV above the valence-band top and 1.72 eV below the conduction-band bottom. No positive state was found to be stable in the gap (though the crossing (+1/0) lies only 0.08 eV inside the valence band).", "Counting from the valence-band top, the study from r²SCAN+rVV10's energies, in the same gap, has (0/−1) at 0.14 eV.", "At a charge of −1, it has 4 As at 2.60 to 2.66 Å and 2 Al at 3.03 Å, where Al had 4 As at 2.46 to 2.54 Å and 2 Al at 3.06 Å. At a charge of 0, with one unpaired electron and 66% of the atoms' spin on six As, it has 4 As at 2.60 to 2.65 Å and 2 Al at 3.02 Å, where Al had 4 As at 2.46 to 2.54 Å and 2 Al at 3.06 Å.", "At a charge of 0 a carrier has a wide orbital, which in so small a cell gains up to 0.07 eV too much by exchange with itself, so it may be bound that much less."], "on_the_method": {"known_error": "Only two deep acceptors' levels were checked, which were 0.06 and 0.13 eV deeper than measured."}}, "run_times": {"this_property": ["Our DFT code, r²SCAN single point, 2 runs (66 atoms): 17 s (9 k-points) and 25 s (3×3×3 k-mesh) on 16 vCPUs (AMD EPYC).", "Our DFT code, r²SCAN single point with band energies, 3 runs (66 atoms): from 31 s (16 k-points, bands at 4 k-points) to 75 s (9 k-points, bands at 25 k-points) on 16 vCPUs (AMD EPYC), summing to 2.9 min.", "Our DFT code, HSE06 single point (66 atoms, 4 k-points): 9.6 min on 32 vCPUs (AMD EPYC).", "Our DFT code, r²SCAN DFPT Γ-point phonons, permittivity and Born charges with their ground state (66 atoms, 2×2×2 k-mesh, further k-points of its own for the field's response): 7.6 min on 16 vCPUs (AMD EPYC).", "pydefect, finite-size charge corrections, 11 runs: 2 to 3 s each on 4 vCPUs, summing to 30 s.", "Its runs, timed or not, include those on the perfect crystal, and the semilocal search for the defect's structures."]}}